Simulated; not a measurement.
{"formula": "ZnB2C8N8", "space_group": "P-3m1", "property": "lattice thermal conductivity", "of": {"temperature_K": 600}, "method": {"name": "the phonons' Boltzmann equation with three-phonon, four-phonon and isotope scattering, and wave-like tunnelling between branches, on forces from r²SCAN+rVV10", "program": "The DFT code, phono3py 4.13 and FourPhonon 1.3, with our own scripts for the force constants", "known_error": "In our tests near 300 K, some in PBEsol, crystals that were too anharmonic for this method or had imaginary modes came out at 0.3 to 4 times the measured value."}, "notes": ["The crystal is taken as perfectly ordered, and any mixing of its elements on one kind of site, as in a solid solution, would usually lower the conductivity, and greatly if their masses differ widely.", "An element's sites are numbered in the order in which the structure lists them.", "Wavevectors q are in the reciprocal axes of the conventional cell.", "The remaining notes are on the crystal's structure and ground state.", "The gap in r²SCAN+rVV10 is typically 20 to 30% too narrow, by our tests."], "caution": "Some of these results are doubtful; see the notes after them.", "structure": {"cell": {"a": 7.463, "c": 5.876}, "sites": [["Zn", "1a", 0, 0, 0], ["B", "2d", "1/3", "2/3", 0.3631], ["C", "2d", "1/3", "2/3", 0.6319], ["C", "6i", 0.2181, 0.7819, 0.2711], ["N", "2d", "1/3", "2/3", 0.828], ["N", "6i", 0.1347, 0.8653, 0.2042]], "relaxed_in": "r²SCAN+rVV10", "starting_structure": "a calculated one from the Materials Project"}, "values": {"conductivity_W_per_m_K": null}, "ground_state": {"method": "r²SCAN+rVV10", "program": "dft", "energy_above_hull_meV_per_atom": 556, "magnetic_order": "none"}, "notes_on_the_results": {"notes": ["The conductivity isn't settled, since the calculation gives its phonons a mean width of 70.4% of their frequencies, counting none as over 100%, which is too wide for the method, whose limit is 8%. That width may be the method's error, since the crystal has stiff bonds, with phonons up to 2341 cm⁻¹, and where such bonds swing, as in a molecular ion, this method can overstate four-phonon scattering. Without four-phonon scattering, whose calculated rates are unsure once they are so high, the mean width would be 4.1%. The fitted force constants give no imaginary phonon.", "Much of the heat would pass by tunnelling between modes, which this method overestimates in a crystal of weakly bound layers, chains or molecules. The solution itself came to 1.93 W/(m K), as a mean over directions. That and the figures below may be far off, and count as no values. In our tests, crystals that were too anharmonic mostly came out at 0.4 to 0.9 times their measured conductivities, but CuI at 4 times. The force constants were fitted to the forces in 74 randomly displaced supercells, with Born charges found by perturbation theory with r²SCAN.", "By direction, the solution came to 1.66 W/(m K) in the plane of a and b, and 2.46 along c. The lowest isn't settled, since much of it is tunnelling between modes, which this method overestimates across weakly bound layers or chains.", "The heat capacity is 2.23 MJ/(m³ K). In displacements as large as classical thermal motion's, the cubic forces are 22% of the harmonic ones. The strongest bonds set that figure, which says little of a loosely held atom. Over all the modes, most of which carry little heat, the phonons' widths are on average 70.4% of their frequencies, and would be 4.1% without four-phonon scattering. Four-phonon collisions make 85% of the scattering of those that carry the heat.", "Half of the heat is carried by phonons below 38 cm⁻¹, and nine tenths below 171, in a spectrum that reaches 2341 and whose widest gap runs from 972 to 2302. Half is carried by free paths of over 1.0 nm, in modes that hold 0.56% of the heat capacity. Half is carried by phonons that are faster than 2.4 km/s, and half by those that live longer than 0.43 ps. These medians follow whichever modes still carry the heat, so more scattering can raise them.", "By frequency, in steps of 25 cm⁻¹ from zero, the shares of the heat are 21, 39, 10, 5, 2, 8, 6, 2 and 3%, with 5% above 225. By branch, counted from the lowest at each wavevector, the first 6 carry 23, 21, 26, 2, 1 and 1%, and the other 51 together 26%.", "These are the 8 modes with the largest shares of the heat on this mesh of 343 wavevectors, each with its number of equivalent wavevectors, its frequency, speed and lifetime, and their joint share: branch 1 at q = (1/7, 0, 0), ×6, 14 cm⁻¹, 2.4 km/s, 4.3 ps, 10.8%; branch 3 at q = (1/7, 0, 0), ×6, 36 cm⁻¹, 4.4 km/s, 1.1 ps, 9.2%; branch 3 at q = (0, 0, 1/7), ×2, 34 cm⁻¹, 4.0 km/s, 2.4 ps, 7.3%; branch 2 at q = (1/7, 0, 0), ×6, 17 cm⁻¹, 2.4 km/s, 2.6 ps, 6.7%; branch 3 at q = (1/7, 0, 1/7), ×6, 43 cm⁻¹, 3.8 km/s, 0.45 ps, 2.8%; branch 1 at q = (1/7, 1/7, 1/7), ×12, 34 cm⁻¹, 2.5 km/s, 0.54 ps, 2.3%; branch 2 at q = (0, 1/7, 1/7), ×6, 30 cm⁻¹, 2.8 km/s, 0.58 ps, 2.0%; branch 3 at q = (0, 1/7, 1/7), ×6, 46 cm⁻¹, 3.9 km/s, 0.26 ps, 1.7%. The modes nearest Γ also stand for the longer waves that the mesh misses, so their shares, and those of the lowest frequencies, depend on the mesh. The four-phonon rates are sampled at random, so the lifetime and share of a mode that is scattered mostly that way can be far off.", "It would be 48% higher without four-phonon scattering, the same with one isotope of each element, and the same by relaxation times. Tunnelling between modes gives 95% of it, or 1.8 W/(m K), which is left out of the shares of the heat above. In grains of 100 nm, whose walls scatter every phonon, it is 1.93 W/(m K), or 100% as much. That includes 1.8 W/(m K) of tunnelling, which was calculated again with the walls' scattering added to the modes' widths. Of the heat in those grains, tunnelling aside, half is carried below 42 cm⁻¹ and nine tenths below 172, and the lowest three branches carry 69%. Tunnelling isn't calculated again for the mean values without four-phonon scattering and with one isotope of each element, but is held at 1.8 W/(m K).", "By the fitted force constants, the lowest optical mode at Γ is 68 cm⁻¹, moving the atoms mostly perpendicular to c, with 75% of its kinetic energy on N (75% on N2) and 25% on C (25% on C2); and the lowest mode of the waves that double the cell, at L, is 40 cm⁻¹, with 49% of its kinetic energy on N (26% on N2 and 23% on N1), 28% on Zn and 21% on C (12% on C1). A mode can be low because its atoms are heavy, so these shares needn't show which atom is held most loosely.", "At 600 K its phonons are strongly damped. Heat then also shifts their frequencies, which is left out, and can change the value by a third or more. The widths and the four-phonon share may be too high, and the conductivity too low, since the crystal has stiff bonds, with phonons up to 2341 cm⁻¹, and where such bonds swing, as in a molecular ion, this method can overstate four-phonon scattering.", "A separate calculation of its harmonic spectrum, by frozen waves, found no imaginary mode at its own wavevectors."]}, "run_times": {"this_property": ["Drawing of randomly displaced supercells: 2 s on 4 vCPUs (AMD EPYC).", "r²SCAN+rVV10 single point, 37 runs: from 8 s (57 atoms, 3 k-points) to 66 s (95 atoms, 4 k-points) on 4 vCPUs, summing to 13 min.", "r²SCAN+rVV10 single point, 36 runs: from 6 s (76 atoms, 2 k-points) to 18 s (95 atoms, 2×2×2 k-mesh) on 16 vCPUs, summing to 6.1 min.", "r²SCAN+rVV10 single point, 5 runs (95 atoms, 6 k-points): 3 s each on one H100 GPU, summing to 16 s.", "r²SCAN DFPT permittivity and Born charges with their ground state (19 atoms, 36 k-points, further k-points of its own for the field's response): 49 s on 4 vCPUs (AMD EPYC 7R43).", "phono3py and FourPhonon, phonon Boltzmann transport with three-phonon scattering and randomly sampled four-phonon processes, after a fit of force constants to given forces (19 atoms, 343 three-phonon q-points): 2.9 min on 16 vCPUs (AMD EPYC).", "Together these used 3.4 vCPU-hours and 16 s of an H100."]}}